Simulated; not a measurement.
{"material": "YGa₂ on AlGaN₂(000-1)", "family": "contacts to nitride semiconductors", "design": {"semiconductor": "AlGaN2", "face": "(000-1)", "contact": "YGa2"}, "name": "YGa₂ on AlGaN₂(000-1)", "semiconductor": "AlGaN2", "semiconductor_face": "(000-1)", "contact": "YGa2", "contact_structure": "relaxed from COD 1523117", "contact_space_group": "P6/mmm", "spin": "none, so any magnetic order is left out", "terminating_element": null, "segregated_element": null, "method": "Periodic cells of alternating semiconductor and contact, each with two interfaces and its own orientation of the contact, which takes the strain. The learned potential PET-MAD chose each cell's endings and arrangement. Our DFT code then relaxed all but the semiconductor's middle in r²SCAN (PAW, 480 eV). A barrier joins r²SCAN's Fermi level to the bulk's HSE06 band edges through the electrostatic potential in that middle, with spin–orbit coupling in the valence edge. It is the named face's, and the interface energy is the mean of that face's and the opposite one's. The interface energy is against the bulk semiconductor and the strained contact, whose strain energy is the learned potential's, at the chemical potentials given, which are in the middle of any range that is left free, and against the pure element for any added atoms. That with no reservoir has each cell at the potentials that favour it least, of those that the two crystals allow with the difference between the two mixed elements held as given. A relaxation has settled once its forces are under 0.12 eV/Å and the next step promises under 0.03 eV, or once they are under 0.35 eV/Å and two steps have gained under 0.03 eV.", "check_against_measurements": {"summary": "This method failed its comparison with measurements on such contacts. Against published electron barriers of 13 contacts on GaN and AlN, it was 1.16 eV off (root mean square), though studies of n-type and p-type layers differ by more than that among themselves. Within one study, the difference between two contacts was 1.00 eV off, which is worse than the 0.42 eV of predicting none. AlGaN₂, BN, most compounds and interface energies are unchecked. That comparison came before the search was made to favour stoichiometric faces, and a rerun of most of its cases was still worse than predicting none. The calculated gaps of GaN and AlN are 3.15 and 5.61 eV, against a measured 3.43 (Liu et al., MRS Proceedings) and 6.02 (Physical Review B 82, 075208, 2010). So these values are this method's, and aren't known to be a real contact's.", "properties": {}}, "notes": ["with one cell, the barrier is that of the arrangement found, and another search could give a different one", "across this face the ordered alloy is a stack of pure planes, and each face is tried with only three of its four endings, so which parent compound's layer the contact meets, and a surplus of up to a plane, needn't be a preference", "on this polar face the barrier is rough, as the potential's slope in the semiconductor's middle is followed in a straight line to the face", "every interface is clean and at 0 K; the search lets the outer 3 to 4 Å of each crystal mix, which for a reactive metal can take up most or all of the contact, as that may be only 11 Å thick", "the search is short and can miss the lowest arrangement, and the barriers have no image lowering or band bending", "the k-mesh is shifted to leave out the zone's centre, so states at a band's very edge aren't sampled; a negative barrier means that the Fermi level lies in the band, and its size is rough", "VASP supplied the band edges' small steps from the k-mesh to the true extrema, and the spin–orbit shift", "the two mixed elements' chemical potentials differ as the energies of formation of AlN and GaN do, or as nearly as the contact allows", "in choosing the cells, any more or less N than a stoichiometric face has was priced at whichever end of the semiconductor's range of chemical potentials favours it least", "AlGaN₂ is an ordered crystal, which stands for the alloy with equal parts", "the search could add or remove outer atoms, so the element that meets the contact needn't be the one that usually ends this face"], "electron_barrier_eV": 1.63, "hole_barrier_eV": 2.55, "hse06_band_gap_eV": 4.18, "interface_energy_J_per_m2": 0.74, "interface_energy_with_no_reservoir_J_per_m2": 1.85, "values_are": "means over the cells", "cells_without_a_result": 0, "barrier_standard_error_eV": 0.27, "barrier_standard_error_is": "from the 0.27 eV by which such a contact's cells usually scatter", "chemical_potentials_against_the_elements_eV": {"Al": -2.55, "Ga": -0.59, "N": -0.7, "Y": -1.18}, "cells": [{"contact_face": "(0001)", "contact_strains_percent": [-0.3, -0.3], "area_angstrom2": 60.0, "formula": "Al31Ga52N63Y17", "electron_barrier_eV": 1.63, "hole_barrier_eV": 2.55, "interface_energy_J_per_m2": 0.74, "rough_electron_barrier_at_the_opposite_face_eV": 0.5, "k_mesh": [4, 4, 1], "largest_force_eV_per_angstrom": 0.126, "relaxation_settled": true, "thickest_mixed_layer_angstrom": 0.9, "contact_atoms": 41, "contact_atoms_over_3.6_angstrom_from_the_semiconductors": 28, "structure_from_the_learned_potential": {"lattice_angstrom": [[6.291, 5.448, 0.0], [-7.864, 2.724, 0.0], [0.636, 2.113, 36.66]], "species": ["Ga", "Ga", "Ga", "Ga", "Ga", "Ga", "Ga", "Ga", "Y", "Y", "Y", "Y", "N", "N", "N", "N", "N", "N", "N", "Al", "Al", "Al", "Al", "Ga", "Ga", "Ga", "Ga", "N", "N", "N", "N", "N", "N", "N", "Ga", "Ga", "Ga", "Al", "Al", "Al", "Al", "Al", "Al", "Al", "N", "N", "N", "N", "N", "N", "N", "Ga", "Ga", "Ga", "Ga", "Ga", "Ga", "Ga", "N", "N", "N", "N", "N", "N", "N", "Al", "Al", "Al", "Al", "Al", "Al", "Al", "N", "N", "N", "N", "N", "N", "N", "Ga", "Ga", "Ga", "Ga", "Ga", "Ga", "Ga", "N", "N", "N", "N", "N", "N", "N", "Al", "Al", "Al", "Al", "Al", "Al", "Al", "N", "N", "N", "N", "N", "N", "N", "Ga", "Ga", "Ga", "Ga", "Ga", "Ga", "Ga", "N", "N", "N", "N", "N", "N", "N", "Al", "Al", "Al", "Al", "Al", "Al", "Y", "N", "N", "N", "N", "N", "N", "N", "Y", "Y", "Y", "Y", "Ga", "Ga", "Ga", "Ga", "Ga", "Ga", "Ga", "Ga", "Y", "Y", "Y", "Y", "Ga", "Ga", "Ga", "Ga", "Ga", "Ga", "Ga", "Ga", "Y", "Y", "Y", "Y"], "cartesian_positions_angstrom": [[-6.41, 2.593, -13.582], [0.953, 4.032, -13.588], [-2.398, 1.509, -13.596], [-1.493, 3.744, -13.79], [2.427, 2.13, -13.806], [5.36, 4.987, -13.804], [1.574, 6.348, -13.9], [-3.146, 5.436, -13.063], [0.004, 1.804, -12.011], [-0.187, 5.46, -11.237], [-4.61, 2.881, -11.235], [3.231, 5.277, -11.232], [-0.003, 3.547, -9.912], [-6.358, 3.676, -9.912], [-1.497, 0.944, -9.911], [1.574, 6.353, -10.155], [-3.114, 3.713, -9.768], [-1.658, 6.34, -9.77], [3.204, 3.563, -9.767], [-3.143, 5.447, -10.364], [-1.625, 2.749, -9.775], [1.624, 2.757, -9.764], [0.007, -0.059, -9.746], [1.574, 6.354, -8.215], [3.241, 3.702, -7.837], [-3.249, 3.674, -7.838], [-1.556, 6.235, -7.838], [-1.587, 2.744, -7.368], [1.601, 2.728, -7.372], [-0.007, -0.026, -7.378], [-3.144, 5.446, -7.17], [-4.717, 2.638, -7.273], [3.075, 5.492, -7.272], [0.076, 5.485, -7.272], [-1.646, 0.88, -7.836], [0.011, 3.708, -7.839], [-6.223, 3.584, -7.836], [-4.715, 2.69, -5.362], [-3.144, 5.447, -5.3], [-1.575, 2.728, -5.382], [0.03, 5.464, -5.362], [0.0, -0.007, -5.385], [1.58, 2.725, -5.383], [3.118, 5.463, -5.362], [-6.292, 3.631, -4.87], [3.134, 3.64, -4.83], [-3.146, 3.616, -4.829], [-1.558, 6.361, -4.831], [-1.57, 0.908, -4.869], [0.002, 3.629, -4.867], [1.573, 6.355, -4.791], [-6.291, 3.632, -2.846], [3.145, 3.632, -2.846], [-3.145, 3.632, -2.846], [-1.573, 6.356, -2.846], [-1.573, 0.908, -2.846], [0.0, 3.632, -2.846], [1.573, 6.356, -2.846], [-4.718, 2.724, -2.178], [-3.145, 5.448, -2.178], [-1.573, 2.724, -2.178], [0.0, 5.448, -2.178], [0.0, 0.0, -2.178], [1.573, 2.724, -2.178], [3.145, 5.448, -2.178], [-4.718, 2.724, -0.286], [-3.145, 5.448, -0.286], [-1.573, 2.724, -0.286], [0.0, 5.448, -0.286], [0.0, 0.0, -0.286], [1.573, 2.724, -0.286], [3.145, 5.448, -0.286], [-6.291, 3.632, 0.286], [3.145, 3.632, 0.286], [-3.145, 3.632, 0.286], [-1.573, 6.356, 0.286], [-1.573, 0.908, 0.286], [0.0, 3.632, 0.286], [1.573, 6.356, 0.286], [-6.291, 3.632, 2.252], [3.145, 3.632, 2.252], [-3.145, 3.632, 2.252], [-1.573, 6.356, 2.252], [-1.573, 0.908, 2.252], [0.0, 3.632, 2.252], [1.573, 6.356, 2.252], [-4.718, 2.724, 2.919], [-3.145, 5.448, 2.919], [-1.573, 2.724, 2.919], [0.0, 5.448, 2.919], [0.0, 0.0, 2.919], [1.573, 2.724, 2.919], [3.145, 5.448, 2.919], [-4.719, 2.724, 4.817], [-3.137, 5.456, 4.802], [-1.561, 2.721, 4.806], [-0.002, 5.439, 4.801], [-0.011, 0.006, 4.805], [1.57, 2.731, 4.807], [3.15, 5.443, 4.801], [-6.31, 3.64, 5.363], [3.149, 3.631, 5.403], [-3.124, 3.641, 5.355], [-1.563, 6.362, 5.401], [-1.587, 0.909, 5.424], [0.0, 3.635, 5.429], [1.572, 6.331, 5.371], [-3.106, 3.641, 7.28], [1.57, 6.322, 7.303], [-6.319, 3.635, 7.302], [-1.545, 6.382, 7.347], [3.14, 3.622, 7.352], [-1.609, 0.919, 7.393], [0.008, 3.637, 7.402], [-4.708, 2.726, 7.789], [-3.121, 5.449, 7.999], [-0.023, 0.016, 8.043], [1.589, 2.696, 8.044], [-1.585, 2.74, 8.086], [3.106, 5.428, 8.104], [0.011, 5.479, 8.103], [-3.022, 5.491, 9.842], [-0.116, 0.055, 9.925], [1.611, 2.627, 9.932], [3.12, 5.273, 10.003], [-0.02, 5.428, 10.005], [-1.467, 2.774, 10.0], [-4.573, 2.662, 9.958], [0.108, 3.615, 10.51], [-1.705, 0.934, 10.544], [3.216, 3.472, 10.613], [-1.553, 6.444, 10.636], [-6.45, 3.617, 10.654], [-2.857, 3.81, 10.766], [1.581, 6.056, 10.995], [-0.31, 7.716, 12.482], [-3.281, 5.231, 12.538], [1.0, 4.116, 12.496], [-2.664, 1.289, 12.583], [-0.134, 1.667, 14.367], [-4.177, 3.028, 14.474], [-0.922, 5.624, 14.51], [3.072, 4.423, 14.59], [5.432, 4.828, 14.756], [2.192, 2.161, 14.793], [-1.771, 3.391, 14.825], [1.413, 6.188, 14.927], [-3.285, 5.283, 16.73], [0.609, 3.89, 16.749], [-6.449, 2.589, 16.74], [-2.479, 1.18, 16.761], [-1.734, 3.465, 19.013], [2.219, 2.093, 19.01], [1.43, 6.197, 19.006], [5.355, 4.82, 18.989], [-0.928, 5.734, 18.667], [2.992, 4.366, 18.663], [-4.081, 3.01, 18.645], [-0.149, 1.65, 18.682], [-3.252, 5.318, 20.943], [0.64, 3.923, 20.886], [-6.493, 2.566, 20.943], [-2.496, 1.143, 20.936]]}, "structure_relaxed_in_r2scan": {"lattice_angstrom": [[6.291, 5.448, 0.0], [-7.864, 2.724, 0.0], [0.515, 2.106, 36.522]], "species": ["Ga", "Ga", "Ga", "Ga", "Ga", "Ga", "Ga", "Ga", "Y", "Y", "Y", "Y", "N", "N", "N", "N", "N", "N", "N", "Al", "Al", "Al", "Al", "Ga", "Ga", "Ga", "Ga", "N", "N", "N", "N", "N", "N", "N", "Ga", "Ga", "Ga", "Al", "Al", "Al", "Al", "Al", "Al", "Al", "N", "N", "N", "N", "N", "N", "N", "Ga", "Ga", "Ga", "Ga", "Ga", "Ga", "Ga", "N", "N", "N", "N", "N", "N", "N", "Al", "Al", "Al", "Al", "Al", "Al", "Al", "N", "N", "N", "N", "N", "N", "N", "Ga", "Ga", "Ga", "Ga", "Ga", "Ga", "Ga", "N", "N", "N", "N", "N", "N", "N", "Al", "Al", "Al", "Al", "Al", "Al", "Al", "N", "N", "N", "N", "N", "N", "N", "Ga", "Ga", "Ga", "Ga", "Ga", "Ga", "Ga", "N", "N", "N", "N", "N", "N", "N", "Al", "Al", "Al", "Al", "Al", "Al", "Y", "N", "N", "N", "N", "N", "N", "N", "Y", "Y", "Y", "Y", "Ga", "Ga", "Ga", "Ga", "Ga", "Ga", "Ga", "Ga", "Y", "Y", "Y", "Y", "Ga", "Ga", "Ga", "Ga", "Ga", "Ga", "Ga", "Ga", "Y", "Y", "Y", "Y"], "cartesian_positions_angstrom": [[-6.183, 2.71, -13.956], [0.869, 4.07, -13.838], [-2.189, 1.298, -13.935], [-1.584, 3.582, -13.273], [2.512, 2.258, -13.815], [5.681, 4.935, -13.269], [1.702, 6.355, -13.62], [-3.115, 5.435, -13.058], [0.282, 1.903, -12.03], [-0.141, 5.442, -11.227], [-4.637, 2.869, -11.221], [3.24, 5.277, -11.22], [0.009, 3.552, -9.885], [-6.397, 3.666, -9.926], [-1.486, 0.986, -9.947], [1.585, 6.354, -10.1], [-3.1, 3.697, -9.782], [-1.677, 6.338, -9.775], [3.189, 3.538, -9.767], [-3.159, 5.431, -10.393], [-1.636, 2.802, -10.293], [1.608, 2.74, -9.586], [-0.036, -0.122, -10.276], [1.587, 6.339, -8.179], [3.276, 3.711, -7.852], [-3.198, 3.631, -7.888], [-1.566, 6.314, -7.881], [-1.598, 2.725, -7.253], [1.575, 2.716, -7.426], [-0.034, -0.013, -7.266], [-3.126, 5.426, -7.185], [-4.728, 2.66, -7.28], [3.138, 5.508, -7.287], [0.048, 5.478, -7.274], [-1.582, 0.932, -7.976], [-0.1, 3.706, -7.9], [-6.29, 3.495, -7.914], [-4.721, 2.701, -5.387], [-3.14, 5.441, -5.327], [-1.577, 2.719, -5.366], [0.022, 5.46, -5.383], [-0.012, -0.0, -5.371], [1.572, 2.72, -5.43], [3.136, 5.472, -5.392], [-6.291, 3.638, -4.837], [3.131, 3.638, -4.832], [-3.152, 3.619, -4.798], [-1.561, 6.356, -4.799], [-1.577, 0.906, -4.802], [0.009, 3.63, -4.835], [1.575, 6.356, -4.792], [-6.291, 3.632, -2.846], [3.145, 3.632, -2.846], [-3.145, 3.632, -2.846], [-1.573, 6.356, -2.846], [-1.573, 0.908, -2.846], [0.0, 3.632, -2.846], [1.573, 6.356, -2.846], [-4.718, 2.724, -2.178], [-3.145, 5.448, -2.178], [-1.573, 2.724, -2.178], [0.0, 5.448, -2.178], [0.0, 0.0, -2.178], [1.573, 2.724, -2.178], [3.145, 5.448, -2.178], [-4.718, 2.724, -0.286], [-3.145, 5.448, -0.286], [-1.573, 2.724, -0.286], [0.0, 5.448, -0.286], [0.0, 0.0, -0.286], [1.573, 2.724, -0.286], [3.145, 5.448, -0.286], [-6.291, 3.632, 0.286], [3.145, 3.632, 0.286], [-3.145, 3.632, 0.286], [-1.573, 6.356, 0.286], [-1.573, 0.908, 0.286], [0.0, 3.632, 0.286], [1.573, 6.356, 0.286], [-6.291, 3.632, 2.252], [3.145, 3.632, 2.252], [-3.145, 3.632, 2.252], [-1.573, 6.356, 2.252], [-1.573, 0.908, 2.252], [0.0, 3.632, 2.252], [1.573, 6.356, 2.252], [-4.718, 2.724, 2.919], [-3.145, 5.448, 2.919], [-1.573, 2.724, 2.919], [0.0, 5.448, 2.919], [0.0, 0.0, 2.919], [1.573, 2.724, 2.919], [3.145, 5.448, 2.919], [-4.721, 2.723, 4.829], [-3.138, 5.454, 4.814], [-1.564, 2.722, 4.819], [-0.002, 5.439, 4.812], [-0.01, 0.006, 4.817], [1.569, 2.729, 4.82], [3.147, 5.443, 4.812], [-6.307, 3.638, 5.36], [3.148, 3.631, 5.389], [-3.129, 3.638, 5.35], [-1.561, 6.362, 5.387], [-1.587, 0.909, 5.41], [0.001, 3.635, 5.416], [1.571, 6.335, 5.365], [-3.111, 3.636, 7.299], [1.569, 6.326, 7.319], [-6.314, 3.629, 7.322], [-1.542, 6.379, 7.351], [3.14, 3.623, 7.357], [-1.611, 0.915, 7.398], [0.009, 3.636, 7.41], [-4.708, 2.721, 7.816], [-3.12, 5.452, 7.962], [-0.025, 0.014, 8.019], [1.589, 2.697, 8.02], [-1.578, 2.734, 8.057], [3.105, 5.425, 8.08], [0.01, 5.473, 8.083], [-3.021, 5.496, 9.82], [-0.122, 0.051, 9.926], [1.61, 2.633, 9.932], [3.11, 5.264, 10.008], [-0.029, 5.427, 10.018], [-1.473, 2.767, 9.998], [-4.57, 2.659, 10.025], [0.102, 3.61, 10.483], [-1.716, 0.932, 10.507], [3.22, 3.461, 10.553], [-1.555, 6.448, 10.585], [-6.464, 3.624, 10.619], [-2.847, 3.832, 10.693], [1.578, 6.029, 10.97], [-0.318, 7.776, 12.51], [-3.261, 5.247, 12.526], [0.935, 4.08, 12.517], [-2.614, 1.214, 12.608], [-0.143, 1.666, 14.438], [-4.162, 2.998, 14.34], [-0.913, 5.631, 14.489], [3.04, 4.395, 14.581], [5.4, 4.813, 14.664], [2.198, 2.116, 14.75], [-1.776, 3.401, 14.805], [1.414, 6.187, 14.955], [-3.32, 5.27, 16.678], [0.603, 3.867, 16.71], [-6.464, 2.574, 16.715], [-2.484, 1.159, 16.714], [-1.75, 3.444, 18.704], [2.194, 2.082, 18.767], [1.404, 6.172, 18.786], [5.334, 4.803, 18.863], [-0.952, 5.715, 18.743], [2.984, 4.355, 18.708], [-4.104, 2.99, 18.774], [-0.162, 1.627, 18.765], [-3.272, 5.264, 20.829], [0.61, 3.912, 20.778], [-6.5, 2.518, 20.906], [-2.523, 1.171, 20.827]]}}], "notes_on_the_results": {"notes": ["in cell 1 one or more of the contact's atoms have at least four N neighbours, as in their nitride, which the mixed layer's thickness can miss; the barrier is that of this reacted interface", "the search could add or remove atoms at the chemical potentials given, as if from a reservoir, and the interface energy includes what that gained; had the two crystals been their only source, with pure elements left over or the alloy's proportions shifted, the same cells would give 1.85 J/m², or less if those elements reacted in turn"]}, "run_times": ["structure search with the learned potential PET-MAD, 4 runs (163 to 176 atoms): 552 to 650 s each on 16 vCPUs (Intel Xeon).", "r²SCAN relaxation in our DFT code (163 atoms): 316 s on 16 vCPUs (AMD EPYC).", "r²SCAN single point in our DFT code (163 atoms): 466 s on 16 vCPUs (AMD EPYC)."]}